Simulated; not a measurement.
{"formula": "KTlAg2Br6", "space_group": "R3", "property": "refractive index and optical absorption", "method": {"name": "r²SCAN+rVV10 by independent particles, moved to HSE06's gap, without excitons, local fields, phonons or spin–orbit coupling", "program": "dft", "known_error": "In our tests on 54 crystals with direct gaps over 1.2 eV, it missed the refractive index measured below the gap by 3% on average, while Abbe numbers were about a quarter too high, and absorption near the edge was often only half the measured."}, "notes": ["The onsets share the error of HSE06's gap. In our tests on 80 compounds of Cu or Ag, HSE06 missed the measured gap by 0.35 eV on average, and was usually too narrow.", "In our tests on five halides of Tl or Pb, HSE06's gap with the coupling was 0.4 to 1.0 eV narrower than the measured one.", "Coordinates of k are in the reciprocal axes of the conventional cell.", "The remaining notes are on the crystal's structure and ground state.", "r²SCAN+rVV10 puts Cu's and Ag's filled d levels too high, so such a compound's gap is typically 1 to 2 eV too narrow, and can close."], "caution": "Some of these results are doubtful; see the notes after them.", "structure": {"cell": {"a": 7.211, "c": 20.05}, "sites": [["K", "3a", 0, 0, 0], ["Tl", "3a", 0, 0, 0.4832], ["Ag", "3a", 0, 0, 0.2972], ["Ag", "3a", 0, 0, 0.815], ["Br", "9b", 0, 0.341, 0.8888], ["Br", "9b", 0.0081, 0.6045, 0.0617]], "relaxed_in": "r²SCAN+rVV10", "starting_structure": "a calculated one from the Alexandria database"}, "values": {"refractive_index_at_long_wavelengths": 2.21, "electronic_permittivity": 4.88, "refractive_index_at_589_nm": 2.08, "refractive_index_at_589_nm_by_polarisation": {"across c": 2.07, "along c": 2.08}, "birefringence_at_long_wavelengths": 0.004, "birefringence_at_589_nm": 0.004, "abbe_number": null, "onset_of_direct_absorption_at_1_per_μm_eV": 1.43, "onset_above_band_gap_eV": 0.16, "onset_of_direct_absorption_at_10_per_μm_eV": 1.82, "direct_absorption_at_589_nm_per_μm": 5.4, "efficiency_of_an_ideal_solar_cell_0.5_μm_thick_by_direct_absorption_percent": 28.6}, "ground_state": {"method": "r²SCAN+rVV10", "program": "dft", "energy_above_hull_meV_per_atom": 39, "magnetic_order": "none"}, "notes_on_the_results": {"notes": ["Every transition is moved up by 0.74 eV, which makes the least direct gap 1.28 eV, as in HSE06. That is also its band gap, to within 0.02 eV.", "The transition across r²SCAN+rVV10's least direct gap, at a point near k = (0.02, −0.01, 0.07), is weak: its Kane energy 2|p|²/m is 0.13 eV, as a mean over polarisations (0.20 across c and 0.00 along c). That is summed over the 2 transitions within about 0.03 eV of the lowest. The first transition at that point whose mean Kane energy is 1 eV or more lies 1.41 eV higher.", "Some polarisation reaches 1 per μm at 1.36 eV, and at 1.56 eV all of them do, a spread of 0.21 eV. By axis, it is first reached at 1.36 eV across c and 1.56 eV along c.", "Up to 8 eV, the mean ε₂, smoothed by 0.1 eV, has peaks of 2.5 at 1.9 eV, 2.6 at 2.8 eV, 2.6 at 4.1 eV and 3.9 at 5.7 eV.", "Light of 589 nm lies above the direct gap, so the index there is the real part of a complex one, which we haven't tested and which can change fast with the wavelength. The mean index rises by 0.1057 from 656 to 486 nm, for an Abbe number of 10.3, which doesn't count, since the crystal absorbs at or near those wavelengths.", "Sunlight (AM1.5G) offers 36.8 mA/cm² above the band gap of 1.27 eV, of which a film 500 nm thick on a mirror, with no reflection at its front, absorbs 32.0. With only the radiative loss of a perfect absorber with that gap, a film's efficiency would be 28.6%. That is as uncertain as the absorption near the edge.", "The shift exceeds the gap that it corrects, so the strength of the absorption near the edge is uncertain. If p, d or f levels of Tl form a band edge, spin–orbit coupling mixes them, which can brighten a weak or forbidden transition, though not one that parity forbids, and can shrink the spread between polarisations."]}, "run_times": {"this_property": ["HSE06 single point with band energies (10 atoms, 4×4×4 k-mesh, bands at 2 k-points): 60 s on 16 vCPUs (Intel Xeon).", "r²SCAN+rVV10 single point with independent-particle optics (10 atoms, 5×5×5 k-mesh, 105 bands, k·p interpolation between the k-points): 95 s on 4 vCPUs (Intel Xeon).", "r²SCAN+rVV10 single point with independent-particle optics (10 atoms, 5×5×5 k-mesh, 1 k-point for the optics, 17 empty bands): 88 s on 4 vCPUs (Intel Xeon).", "Together these used 28 vCPU-minutes."]}}